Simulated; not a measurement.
{"formula": "C15H12CrN2O2S2", "space_group": "P-1", "property": "effective masses", "method": {"name": "r²SCAN+rVV10 without spin–orbit coupling or phonons, as the bare bands' conductivity masses, averaged over each edge's carriers at 300 K", "program": "The DFT code and BoltzTraP2 26.3.1"}, "notes": ["A carrier's mass is the harmonic mean over directions.", "The distance to the next band is the least at one k-point, among the states within 0.1 eV of the edge.", "A density-of-states mass gives the effective density of states at 300 K, and can lie under the conductivity mass where a band isn't parabolic.", "Values are capped at 50 mₑ. A heavier mass is only rough, and the interpolation's noise can make it far too light.", "Coordinates of k are in the reciprocal axes of the conventional cell.", "The remaining notes are on the crystal's structure and ground state.", "In a crystal of molecules, the gap in r²SCAN+rVV10 was typically 35 to 45% narrower than by G₀W₀ in our tests."], "caution": "Some of these results are doubtful; see the notes after them.", "values": {"electron_mass_mₑ": 7.2, "electron_masses_by_direction_mₑ": {"at 2° from c": 3.0, "at 22° from a": 17, "at 18° from [1−10]": 43}, "electron_density_of_states_mass_mₑ": 6.4, "effective_density_of_conduction_states_at_300_K_per_cm3": 4.1e+20, "conduction_bottom_at": "zone-boundary point k = (0.5, 0, 0)", "distance_to_the_next_conduction_band_eV": 0.18, "hole_mass_mₑ": "over 50", "hole_masses_by_direction_mₑ": {"at 14° from a": 39, "at 8° from c": "over 50", "at 13° from the normal to the ac plane": "over 50"}, "hole_density_of_states_mass_mₑ": 19, "effective_density_of_valence_states_at_300_K_per_cm3": 2e+21, "valence_top_at": "Γ", "distance_to_the_next_valence_band_eV": 0.0}, "structure": {"cell": {"a": 7.618, "b": 9.679, "c": 11.526, "alpha": 67.3, "beta": 85.83, "gamma": 67.87}, "sites": [["N", "2i", 0.0101, 0.1194, 0.3624], ["N", "2i", 0.0387, 0.7685, 0.8588], ["H", "2i", 0.0347, 0.5371, 0.2809], ["H", "2i", 0.1293, 0.2232, 0.9426], ["H", "2i", 0.1446, 0.4067, 0.0409], ["H", "2i", 0.1661, 0.3848, 0.5355], ["H", "2i", 0.2739, 0.1572, 0.4408], ["H", "2i", 0.291, 0.5672, 0.73], ["H", "2i", 0.3533, 0.5507, 0.0346], ["H", "2i", 0.4307, -0.0011, 0.8967], ["H", "2i", 0.4541, 0.0968, 0.6469], ["H", "2i", 0.426, 0.4001, 0.8659], ["H", "2i", 0.4814, 0.407, 0.7126], ["H", "2i", 0.4866, 0.3011, 0.4335], ["Cr", "2i", 0.0683, 0.1365, 0.7371], ["C", "2i", 0.0553, 0.1984, 0.2484], ["C", "2i", 0.0889, 0.3545, 0.7326], ["C", "2i", 0.1213, 0.874, 0.1596], ["C", "2i", 0.1327, 0.7522, 0.3827], ["C", "2i", 0.1766, 0.2284, 0.8508], ["C", "2i", 0.1944, 0.3131, 0.6356], ["C", "2i", 0.1964, 0.2709, 0.2415], ["C", "2i", 0.221, 0.3816, 0.127], ["C", "2i", 0.2944, 0.242, 0.3519], ["C", "2i", 0.3357, 0.1106, 0.8265], ["C", "2i", 0.3466, 0.1619, 0.6939], ["C", "2i", 0.3381, 0.4632, 0.1239], ["C", "2i", 0.4115, 0.3236, 0.3477], ["C", "2i", 0.4342, 0.4796, 0.7699], ["C", "2i", 0.4356, 0.4359, 0.2335], ["O", "2i", 0.2442, 0.8804, 0.0947], ["O", "2i", 0.2642, 0.6786, 0.4556], ["S", "2i", 0.1526, 0.9522, 0.6381], ["S", "2i", 0.1929, 0.8537, 0.8388]], "relaxed_in": "r²SCAN+rVV10", "starting_structure": "a measured one from the Crystallography Open Database"}, "ground_state": {"method": "r²SCAN+rVV10", "program": "dft", "energy_above_hull_meV_per_atom": 306, "magnetic_order": "none"}, "notes_on_the_results": {"notes": ["Holes, whose edge lies at Γ: 39.2 mₑ at 14° from a, 64 at 8° from c and 130 at 13° from the normal to the ac plane, with a harmonic mean of 61. Their density-of-states mass, with all bands and valleys, is 18.7 mₑ. At the edge's own wavevector, the next band lies 0.05 eV lower. Among the states within 0.1 eV of the edge, that vertical distance falls to zero.", "HSE06 puts the valence top at zone-boundary point k = (0, 0, 0.5), so the holes' masses may differ from these.", "The remaining notes are on the crystal's structure and ground state.", "Its volume ends 5% smaller than in the measured structure from which it began. The calculation leaves out thermal and zero-point expansion."], "on_the_method": {"known_error": "We have no test on crystals of molecules or on bands as narrow as its electrons' and holes', whose masses depend strongly on the functional, and whose real carriers often hop as small polarons."}}, "run_times": {"this_property": ["r²SCAN+rVV10 single point with band energies, 5 runs (68 atoms, 18 k-points): from 7 s (bands at 1 k-point) to 56 s (bands at 320 k-points) on 16 vCPUs (AMD EPYC), summing to 2.8 min.", "BoltzTraP2, band interpolation and Boltzmann transport (68 atoms, 8 bands, 291 irreducible k-points): 3 s on 4 vCPUs (Intel Xeon).", "Together these used 45 vCPU-minutes."]}}